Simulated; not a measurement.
{"formula": "Cu6Au5In", "space_group": "Cmmm", "property": "optical response and colour of a metal", "method": {"name": "r²SCAN", "program": "dft", "known_error": "In our tests on 21 metals, its reflectance near 633 nm missed the measured one by 4 percentage points in the median, but by 19 to 28 in copper, TiN and AuAl₂, and in an earlier test by 38 in VN."}, "notes": ["The spectrum is that of independent particles, without local fields or spin–orbit coupling. The free electrons' damping isn't calculated, but taken as 0.1 eV. The transitions between bands are smeared by 0.1 eV, and their lifetimes, which would smooth peaks and dips, are left out.", "A reflectance is a flat surface's at normal incidence, and the colour is that of its mirror reflection in daylight. They and ε are means over polarisations. The film is free-standing and has that mean ε, and the sunlight is AM1.5G. The sphere is far smaller than the wavelength, and a value for a range is a mean over photon energy.", "r²SCAN puts the filled d bands of Cu and Au too high, so any transitions from them begin too low, in a true metal by some tenths of an eV.", "The lowest plasmon is taken as the first energy at which ε₁ rises through zero with an ε₂ under 2, or under 5 if that zero is sharp."], "values": {"unscreened_plasma_energy_of_free_electrons_eV": 7.96, "least_unscreened_plasma_energy_over_polarisations_eV": 7.56, "polarisation_of_plasmon_and_onset": "none, as they are those of the mean ε", "lowest_plasmon_eV": null, "interband_onset_eV": null, "reflectance_percent": {"450 nm": 50, "550 nm": 65, "633 nm": 83, "650 nm": 86}, "permittivity_at_633_nm": {"ε1": -12, "ε2": 4.6}, "interband_ε2": {"0.5 eV": 72, "0.75 eV": 28, "1 eV": 11, "1.25 eV": 5.4, "1.5 eV": 3.2, "2 eV": 4.1, "3 eV": 8.0, "5 eV": 5.1}, "plasmonic_quality_−ε1/ε2_at_633_nm": 2.6, "colour_CIELAB": {"L*": 85, "a*": 6, "b*": 15, "C*": 16}, "sunlight_absorbed_by_an_opaque_piece_percent": 19, "daylight_through_a_10_nm_film_percent": 47, "width_of_hyperbolic_range_eV": 0.0, "absorption_of_a_small_sphere_in_water_um2_per_um3": {"400 to 700 nm": 29, "700 to 1350 nm": 0.97}, "mean_interband_ε2_from_800_to_2500_nm": 18}, "structure": {"cell": {"a": 4.073, "b": 12.233, "c": 7.133}, "sites": [["Cu", "4k", 0, 0, 0.2427], ["Cu", "8n", 0, 0.3307, 0.2471], ["Au", "2b", 0.5, 0, 0], ["Au", "4i", 0, 0.1666, 0], ["Au", "4j", 0, 0.165, 0.5], ["In", "2c", 0.5, 0, 0.5]], "relaxed_in": "r²SCAN", "starting_structure": "a calculated one from the Alexandria database"}, "ground_state": {"method": "r²SCAN", "program": "dft", "energy_above_hull_meV_per_atom": 30, "magnetic_order": "none"}, "notes_on_the_results": {"notes": ["The free electrons' plasma energy is 7.96 eV (8.2 along a, 8.1 along b and 7.6 along c). The mean ε₁ first rises through zero at 8.26 eV, but with an ε₂ of 2.9 that is too damped to count as a plasmon. With such a loss a zero counts only if its width is under a fifth of its energy, and this one's width is more than that energy. The mean ε has no plasmon up to 22 eV.", "Up to 8 eV, the mean ε₂ of the transitions between bands has a local peak of 8.0 at 3.0 eV. It is already over 1 at 0.3 eV, the lowest energy that is looked at, so no onset is given.", "At 633 nm, depending on the polarisation, it reflects 84% along a, 85% along b and 79% along c, a contrast of 5 points by the unrounded values.", "The absorption of a small sphere of it in water has no strong, clear peak between 0.5 and 5 eV, but rises to 81 μm² per μm³ by 5 eV. The sphere's plasmon needs ε₁ near −3.5 and a small ε₂.", "From 5.92 eV to 6.18 eV, ε₁ is negative for one polarisation and positive for another. But to count as hyperbolic it has to be larger in size than ε₂ in both, and no such range is 0.05 eV wide. Within that stretch it comes nearest at 6.04 eV, where ε is −0.31 + 4.4i along a, −0.37 + 4.3i along b and 0.04 + 4.5i along c.", "The remaining notes are on the crystal's structure and ground state.", "The crystal's relaxation began in space group P2/m with 12 atoms in the primitive cell, and ended within 0.03 Å of the higher symmetry of space group Cmmm."]}, "run_times": {"this_property": ["r²SCAN single point with independent-particle optics (12 atoms, 324 k-points, 170 bands, k·p interpolation between the k-points): 2.6 min on 4 vCPUs (AMD EPYC)."]}}